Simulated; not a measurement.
{"formula": "SrAg2RuF8", "space_group": "P2/m", "property": "a calculation that gave no result", "of": {"calculation": "magnetocrystalline anisotropy", "settings": {"functional": "r2SCAN", "self-consistent": false}}, "method": {"name": "magnetocrystalline anisotropy, for the crystal as relaxed in r²SCAN", "program": "dft"}, "notes": ["The remaining notes are on the crystal's structure and ground state.", "r²SCAN can choose the wrong magnetic order, or give one to a crystal that really has none."], "caution": "The crystal's structure or ground state is in some doubt; see the notes after the results.", "structure": {"cell": {"a": 4.287, "b": 7.45, "c": 5.586, "beta": 95.43}, "sites": [["Ag", "2i", 0, 0.2512, 0], ["Sr", "1g", 0.5, 0, 0.5], ["Ru", "1h", 0.5, 0.5, 0.5], ["F", "2m", -0.003, 0, 0.2575], ["F", "2n", 0.1254, 0.5, 0.2922], ["F", "4o", 0.3946, 0.2997, 0.7064]], "relaxed_in": "r²SCAN", "starting_structure": "a calculated one from the Alexandria database"}, "ground_state": {"method": "r²SCAN", "program": "dft", "energy_above_hull_meV_per_atom": 45, "magnetic_order": "antiferromagnetic"}, "notes_on_the_results": {"notes": ["The anisotropy is not settled, since second variation couldn't be solved, and self-consistent runs alone aren't made for an order of so low a symmetry. The finest k-mesh has 45 points, with a smearing of 0.05 eV.", "The remaining notes are on the crystal's structure and ground state.", "Without a U, the gap in r²SCAN of a compound with moments on an open d shell can be several times too narrow.", "The ground state leaves out spin–orbit coupling, which is strong on Ru, and can change or remove the moments, and with them the order and any gap."]}, "run_times": {"this_calculation": ["r²SCAN single point with force-theorem magnetic anisotropy, stopped by an error (24 atoms, 45 k-points, spin-polarised): 43 s on 16 vCPUs (AMD EPYC).", "r²SCAN single point (24 atoms, 45 k-points, spin-polarised): 23 s on 16 vCPUs (AMD EPYC).", "pymatgen, Ewald sums of magnetic dipoles: 1 s on 4 vCPUs (AMD EPYC).", "Together these used 18 vCPU-minutes."]}}